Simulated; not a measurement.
{"material": "amorphous Ta₀.₉Pr₀.₁O₂.₄ on GaN", "family": "amorphous insulators on GaN and silicon carbide", "design": {"channel": "GaN", "host": "Ta", "guest": "Pr", "share": 0.1, "nitrogen": 0}, "what": "one periodic stack of amorphous Ta₀.₉Pr₀.₁O₂.₄ and GaN(0001), with two interfaces", "formula": "Ga120Pr3Ta27H18N120O81", "method": "Quenched from the melt with the learned potential PET-MAD, and partly relaxed in r²SCAN (our DFT code) with the channel's inner planes held. The barriers use this stack's line-up, HSE06 edges for the channel, and dielectric-dependent PBE0 edges for the vibrating glass. The channel is two mirrored halves, whose backs are capped with hydrogen and face each other across a gap.", "check_against_measurements": {"summary": "Barriers for holes were compared with 18 photoemission values from three groups, mostly of simple oxides on GaN. A change of insulator within one group's values was 0.63 eV off, against 1.03 eV for predicting no change, but among the metal oxides alone it was hardly better than predicting no change. Barriers for electrons failed the same check (1.6 eV off, no better than no change), and oxynitrides, the interface's own dipole and the other properties are unchecked.", "properties": {"barrier for holes": {"bar": "missed, with an error in a change of 0.63 eV, where 0.5 was allowed and predicting no change gives 1.03", "least_change_taken_as_resolved": "0.65 eV"}}, "failed": {"barrier for electrons": "an error in a change of 1.63 eV, against a bar of 0.50 and 1.60 for predicting no change"}}, "known_limit": "Against 12 measured cases on GaN and SiC, ten of this method's conduction edges were within about 0.8 eV, as often high as low. MgO's was about 3 eV too low, and that of an oxide of Al and Ti 1.5 eV too high. So a change in the barrier for electrons between insulators was no better than predicting none. Where our DFT code holds a lanthanide's 4f shell in the core, it uses pslibrary's PAW files with an added f projector. That projector was set by agreement with VASP, so a repeat in VASP isn't wholly independent.", "caveats": ["The learned potential treated Pr as La. DFT has Pr with its 4f shell in the core, so the edges leave out any 4f levels.", "By our own rule, a cell is partly crystallised if its cations' strongest Bragg peak is over half a perfect crystal's. Glassy ones have 0.15 to 0.4 of it, and some lie between.", "The hybrid's gaps of these glasses can miss those of real films by about 2 eV either way. Silica's is 9.9 eV against a measured 8.9 (Afanas'ev and Stesmans, 2000), and MgO's barriers on GaN are 2.3 eV for holes and 0.1 for electrons, against a measured 1.2 and 2.8 (Supardan and colleagues, 2019)."], "against_photoemission": "This very pair wasn't compared. In the check's Ta₂O₅ on GaN, the insulator's conduction edge over the channel's valence edge is 0.78 eV above one group's measured value, and the barrier for holes is 0.44 eV above one group's measured value. This design may miss by another amount.", "quench_ps": 13.8, "partly_crystallised": false, "strongest_bragg_peak_of_the_cations": 0.277, "barriers_ev": {"electrons": 1.313, "holes": 1.113}, "r2scan_gap_at_one_k_point_ev": 2.355, "largest_force_left_ev_angstrom": 0.062, "structure_from_learned_potential": {"lattice_angstrom": [[9.567, 5.524, 0.0], [-9.567, 5.524, 0.0], [0.0, 0.0, 46.296]], "sites_fractional": [["Ga", 0.001, 0.4994, 0.6043], ["Ga", 0.1589, 0.8334, 0.6051], ["Ga", 0.0052, 0.0007, 0.6113], ["Ga", 0.1665, 0.3357, 0.6055], ["Ga", 0.3301, 0.6673, 0.6043], ["Ga", 0.3269, 0.1618, 0.6061], ["Ga", 0.4974, 0.4961, 0.605], ["Ga", 0.6657, 0.8377, 0.6057], ["Ga", 0.4948, 0.9972, 0.6047], ["Ga", 0.6644, 0.3323, 0.6054], ["Ga", 0.8307, 0.6654, 0.6058], ["Ga", 0.834, 0.1675, 0.6043], ["N", 0.165, 0.6679, 0.5909], ["N", 0.3309, 0.9988, 0.5912], ["N", 0.164, 0.1682, 0.5932], ["N", 0.333, 0.5007, 0.5922], ["N", 0.4974, 0.8326, 0.5913], ["N", 0.4967, 0.3303, 0.5917], ["N", 0.6634, 0.6665, 0.5935], ["N", 0.8355, 0.9997, 0.5929], ["N", 0.6636, 0.165, 0.5927], ["N", 0.832, 0.499, 0.5926], ["N", 0.9915, 0.8317, 0.5924], ["N", 0.0019, 0.3347, 0.5908], ["Ga", 0.1667, 0.6672, 0.5494], ["Ga", 0.333, 0.9999, 0.5496], ["Ga", 0.1655, 0.1659, 0.5507], ["Ga", 0.3329, 0.4997, 0.5498], ["Ga", 0.4998, 0.8333, 0.5495], ["Ga", 0.4991, 0.3324, 0.5498], ["Ga", 0.6664, 0.667, 0.5503], ["Ga", 0.8347, 0.9997, 0.5507], ["Ga", 0.6662, 0.1663, 0.5499], ["Ga", 0.8334, 0.5002, 0.55], ["Ga", 0.999, 0.8342, 0.5503], ["Ga", 0.0008, 0.3337, 0.5493], ["N", 0.0, 0.5, 0.5361], ["N", 0.1667, 0.8333, 0.5361], ["N", 0.0, 0.0, 0.5361], ["N", 0.1667, 0.3333, 0.5361], ["N", 0.3333, 0.6667, 0.5361], ["N", 0.3333, 0.1667, 0.5361], ["N", 0.5, 0.5, 0.5361], ["N", 0.6667, 0.8333, 0.5361], ["N", 0.5, 0.0, 0.5361], ["N", 0.6667, 0.3333, 0.5361], ["N", 0.8333, 0.6667, 0.5361], ["N", 0.8333, 0.1667, 0.5361], ["Ga", 0.0, 0.5, 0.4938], ["Ga", 0.1667, 0.8333, 0.4938], ["Ga", 0.0, 0.0, 0.4938], ["Ga", 0.1667, 0.3333, 0.4938], ["Ga", 0.3333, 0.6667, 0.4938], ["Ga", 0.3333, 0.1667, 0.4938], ["Ga", 0.5, 0.5, 0.4938], ["Ga", 0.6667, 0.8333, 0.4938], ["Ga", 0.5, 0.0, 0.4938], ["Ga", 0.6667, 0.3333, 0.4938], ["Ga", 0.8333, 0.6667, 0.4938], ["Ga", 0.8333, 0.1667, 0.4938], ["N", 0.1667, 0.6667, 0.48], ["N", 0.3333, 1.0, 0.48], ["N", 0.1667, 0.1667, 0.48], ["N", 0.3333, 0.5, 0.48], ["N", 0.5, 0.8333, 0.48], ["N", 0.5, 0.3333, 0.48], ["N", 0.6667, 0.6667, 0.48], ["N", 0.8333, 1.0, 0.48], ["N", 0.6667, 0.1667, 0.48], ["N", 0.8333, 0.5, 0.48], ["N", 0.0, 0.8333, 0.48], ["N", 1.0, 0.3333, 0.48], ["Ga", 0.1667, 0.6667, 0.4377], ["Ga", 0.3333, 1.0, 0.4377], ["Ga", 0.1667, 0.1667, 0.4377], ["Ga", 0.3333, 0.5, 0.4377], ["Ga", 0.5, 0.8333, 0.4377], ["Ga", 0.5, 0.3333, 0.4377], ["Ga", 0.6667, 0.6667, 0.4377], ["Ga", 0.8333, 1.0, 0.4377], ["Ga", 0.6667, 0.1667, 0.4377], ["Ga", 0.8333, 0.5, 0.4377], ["Ga", 0.0, 0.8333, 0.4377], ["Ga", 1.0, 0.3333, 0.4377], ["N", 0.0, 0.5, 0.4239], ["N", 0.1667, 0.8333, 0.4239], ["N", 0.0, 0.0, 0.4239], ["N", 0.1667, 0.3333, 0.4239], ["N", 0.3333, 0.6667, 0.4239], ["N", 0.3333, 0.1667, 0.4239], ["N", 0.5, 0.5, 0.4239], ["N", 0.6667, 0.8333, 0.4239], ["N", 0.5, 0.0, 0.4239], ["N", 0.6667, 0.3333, 0.4239], ["N", 0.8333, 0.6667, 0.4239], ["N", 0.8333, 0.1667, 0.4239], ["Ga", 0.0, 0.5, 0.3816], ["Ga", 0.1667, 0.8333, 0.3816], ["Ga", 0.0, 0.0, 0.3816], ["Ga", 0.1667, 0.3333, 0.3816], ["Ga", 0.3333, 0.6667, 0.3816], ["Ga", 0.3333, 0.1667, 0.3816], ["Ga", 0.5, 0.5, 0.3816], ["Ga", 0.6667, 0.8333, 0.3816], ["Ga", 0.5, 0.0, 0.3816], ["Ga", 0.6667, 0.3333, 0.3816], ["Ga", 0.8333, 0.6667, 0.3816], ["Ga", 0.8333, 0.1667, 0.3816], ["N", 0.1667, 0.6667, 0.3678], ["N", 0.3333, 1.0, 0.3678], ["N", 0.1667, 0.1667, 0.3678], ["N", 0.3333, 0.5, 0.3678], ["N", 0.5, 0.8333, 0.3678], ["N", 0.5, 0.3333, 0.3678], ["N", 0.6667, 0.6667, 0.3678], ["N", 0.8333, 1.0, 0.3678], ["N", 0.6667, 0.1667, 0.3678], ["N", 0.8333, 0.5, 0.3678], ["N", 0.0, 0.8333, 0.3678], ["N", 1.0, 0.3333, 0.3678], ["H", 0.3333, 1.0, 0.3458], ["H", 0.1667, 0.1667, 0.3458], ["H", 0.3333, 0.5, 0.3458], ["H", 0.5, 0.8333, 0.3458], ["H", 0.6667, 0.6667, 0.3458], ["H", 0.6667, 0.1667, 0.3458], ["H", 0.8333, 0.5, 0.3458], ["H", 0.0, 0.8333, 0.3458], ["H", 1.0, 0.3333, 0.3458], ["Ga", 0.0016, 0.5003, 0.0022], ["Ga", 0.1683, 0.8322, 0.0002], ["Ga", 0.0006, 0.9988, 0.0018], ["Ga", 0.1688, 0.3351, 0.0012], ["Ga", 0.3357, 0.6709, 0.9987], ["Ga", 0.3356, 0.1696, 0.0001], ["Ga", 0.5015, 0.4995, 0.999], ["Ga", 0.6656, 0.8311, 0.0029], ["Ga", 0.5034, 0.9977, 0.9966], ["Ga", 0.6702, 0.3376, 0.9993], ["Ga", 0.8359, 0.6674, 0.0013], ["Ga", 0.8358, 0.1685, 0.0004], ["N", 0.1688, 0.6663, 0.0144], ["N", 0.3374, 0.0023, 0.0119], ["N", 0.1683, 0.1674, 0.0145], ["N", 0.3359, 0.5035, 0.0129], ["N", 0.499, 0.8342, 0.0147], ["N", 0.5019, 0.3328, 0.0138], ["N", 0.6679, 0.6636, 0.0144], ["N", 0.8345, 0.0007, 0.014], ["N", 0.6667, 0.1675, 0.0123], ["N", 0.8351, 0.4999, 0.0149], ["N", 0.0032, 0.8344, 0.0144], ["N", 0.0028, 0.3342, 0.015], ["Ga", 0.1676, 0.6667, 0.0561], ["Ga", 0.3348, 0.0006, 0.0551], ["Ga", 0.1674, 0.167, 0.0564], ["Ga", 0.3343, 0.5014, 0.0555], ["Ga", 0.4989, 0.8337, 0.0561], ["Ga", 0.5006, 0.3334, 0.0558], ["Ga", 0.6665, 0.6654, 0.0563], ["Ga", 0.8336, 0.0005, 0.0563], ["Ga", 0.6658, 0.1664, 0.0551], ["Ga", 0.8332, 0.4995, 0.0565], ["Ga", 0.0007, 0.8332, 0.0564], ["Ga", 0.0004, 0.3334, 0.0566], ["N", 0.0, 0.5, 0.0699], ["N", 0.1667, 0.8333, 0.0699], ["N", 0.0, 0.0, 0.0699], ["N", 0.1667, 0.3333, 0.0699], ["N", 0.3333, 0.6667, 0.0699], ["N", 0.3333, 0.1667, 0.0699], ["N", 0.5, 0.5, 0.0699], ["N", 0.6667, 0.8333, 0.0699], ["N", 0.5, 0.0, 0.0699], ["N", 0.6667, 0.3333, 0.0699], ["N", 0.8333, 0.6667, 0.0699], ["N", 0.8333, 0.1667, 0.0699], ["Ga", 0.0, 0.5, 0.1122], ["Ga", 0.1667, 0.8333, 0.1122], ["Ga", 0.0, 0.0, 0.1122], ["Ga", 0.1667, 0.3333, 0.1122], ["Ga", 0.3333, 0.6667, 0.1122], ["Ga", 0.3333, 0.1667, 0.1122], ["Ga", 0.5, 0.5, 0.1122], ["Ga", 0.6667, 0.8333, 0.1122], ["Ga", 0.5, 0.0, 0.1122], ["Ga", 0.6667, 0.3333, 0.1122], ["Ga", 0.8333, 0.6667, 0.1122], ["Ga", 0.8333, 0.1667, 0.1122], ["N", 0.1667, 0.6667, 0.126], ["N", 0.3333, 1.0, 0.126], ["N", 0.1667, 0.1667, 0.126], ["N", 0.3333, 0.5, 0.126], ["N", 0.5, 0.8333, 0.126], ["N", 0.5, 0.3333, 0.126], ["N", 0.6667, 0.6667, 0.126], ["N", 0.8333, 1.0, 0.126], ["N", 0.6667, 0.1667, 0.126], ["N", 0.8333, 0.5, 0.126], ["N", 0.0, 0.8333, 0.126], ["N", 1.0, 0.3333, 0.126], ["Ga", 0.1667, 0.6667, 0.1683], ["Ga", 0.3333, 1.0, 0.1683], ["Ga", 0.1667, 0.1667, 0.1683], ["Ga", 0.3333, 0.5, 0.1683], ["Ga", 0.5, 0.8333, 0.1683], ["Ga", 0.5, 0.3333, 0.1683], ["Ga", 0.6667, 0.6667, 0.1683], ["Ga", 0.8333, 1.0, 0.1683], ["Ga", 0.6667, 0.1667, 0.1683], ["Ga", 0.8333, 0.5, 0.1683], ["Ga", 0.0, 0.8333, 0.1683], ["Ga", 1.0, 0.3333, 0.1683], ["N", 0.0, 0.5, 0.1821], ["N", 0.1667, 0.8333, 0.1821], ["N", 0.0, 0.0, 0.1821], ["N", 0.1667, 0.3333, 0.1821], ["N", 0.3333, 0.6667, 0.1821], ["N", 0.3333, 0.1667, 0.1821], ["N", 0.5, 0.5, 0.1821], ["N", 0.6667, 0.8333, 0.1821], ["N", 0.5, 0.0, 0.1821], ["N", 0.6667, 0.3333, 0.1821], ["N", 0.8333, 0.6667, 0.1821], ["N", 0.8333, 0.1667, 0.1821], ["Ga", 0.0, 0.5, 0.2244], ["Ga", 0.1667, 0.8333, 0.2244], ["Ga", 0.0, 0.0, 0.2244], ["Ga", 0.1667, 0.3333, 0.2244], ["Ga", 0.3333, 0.6667, 0.2244], ["Ga", 0.3333, 0.1667, 0.2244], ["Ga", 0.5, 0.5, 0.2244], ["Ga", 0.6667, 0.8333, 0.2244], ["Ga", 0.5, 0.0, 0.2244], ["Ga", 0.6667, 0.3333, 0.2244], ["Ga", 0.8333, 0.6667, 0.2244], ["Ga", 0.8333, 0.1667, 0.2244], ["N", 0.1667, 0.6667, 0.2382], ["N", 0.3333, 1.0, 0.2382], ["N", 0.1667, 0.1667, 0.2382], ["N", 0.3333, 0.5, 0.2382], ["N", 0.5, 0.8333, 0.2382], ["N", 0.5, 0.3333, 0.2382], ["N", 0.6667, 0.6667, 0.2382], ["N", 0.8333, 1.0, 0.2382], ["N", 0.6667, 0.1667, 0.2382], ["N", 0.8333, 0.5, 0.2382], ["N", 0.0, 0.8333, 0.2382], ["N", 1.0, 0.3333, 0.2382], ["H", 0.3333, 1.0, 0.2603], ["H", 0.1667, 0.1667, 0.2603], ["H", 0.3333, 0.5, 0.2603], ["H", 0.5, 0.8333, 0.2603], ["H", 0.6667, 0.6667, 0.2603], ["H", 0.6667, 0.1667, 0.2603], ["H", 0.8333, 0.5, 0.2603], ["H", 0.0, 0.8333, 0.2603], ["H", 1.0, 0.3333, 0.2603], ["Ta", 0.0793, 0.1685, 0.8735], ["O", 0.6324, 0.8566, 0.6444], ["O", 0.6058, 0.9926, 0.8072], ["O", 0.8653, 0.2159, 0.6424], ["O", 0.5095, 0.2075, 0.9192], ["Ta", 0.5396, 0.0852, 0.724], ["Ta", 0.47, 0.5572, 0.7907], ["O", 0.1749, 0.0984, 0.8509], ["O", 0.3159, 0.2256, 0.7938], ["O", 0.7806, 0.2444, 0.8436], ["O", 0.2797, 0.7426, 0.8062], ["O", 0.5327, 0.5072, 0.8248], ["Ta", 0.2038, 0.7198, 0.9302], ["O", 0.8676, 0.2029, 0.9617], ["O", 0.959, 0.0352, 0.6495], ["O", 0.8839, 0.799, 0.7058], ["Ta", 0.4433, 0.8701, 0.7882], ["O", 0.3879, 0.0226, 0.7978], ["O", 0.6926, 0.9554, 0.8544], ["O", 0.7297, 0.708, 0.8654], ["O", 0.4639, 0.1891, 0.7473], ["O", 0.867, 0.948, 0.8089], ["O", 0.4755, 0.1566, 0.6918], ["O", 0.5236, 0.9731, 0.9578], ["O", 0.1365, 0.0401, 0.7512], ["Ta", 0.9915, 0.2007, 0.6661], ["O", 0.0704, 0.315, 0.7461], ["O", 0.4937, 0.4722, 0.9601], ["O", 0.9982, 0.4932, 0.9615], ["O", 0.1941, 0.1074, 0.9042], ["O", 0.3328, 0.654, 0.6455], ["Ta", 0.2475, 0.9894, 0.8753], ["Ta", 0.7301, 0.8671, 0.8845], ["Ta", 0.1487, 0.6321, 0.6713], ["O", 0.4444, 0.9295, 0.7489], ["Ta", 0.1528, 0.1562, 0.9414], ["O", 0.8885, 0.0119, 0.7362], ["Ta", 0.5347, 0.8267, 0.9372], ["O", 0.5121, 0.7435, 0.7815], ["O", 0.022, 0.0073, 0.9615], ["Pr", 0.2753, 0.3105, 0.746], ["O", 0.1738, 0.9557, 0.6955], ["Pr", 0.0968, 0.9785, 0.8043], ["O", 0.0174, 0.6472, 0.9152], ["O", 0.714, 0.1952, 0.7383], ["Pr", 0.6385, 0.1576, 0.8887], ["O", 0.6537, 0.4036, 0.8573], ["O", 0.3439, 0.6941, 0.9585], ["Ta", 0.2769, 0.5629, 0.8807], ["Ta", 0.8405, 0.6404, 0.6848], ["Ta", 0.0382, 0.99, 0.7173], ["O", 0.156, 0.5117, 0.9172], ["Ta", 0.8547, 0.5333, 0.9366], ["O", 0.1705, 0.7835, 0.6446], ["Ta", 0.0821, 0.6629, 0.8234], ["O", 0.0357, 0.2129, 0.9145], ["O", 0.967, 0.479, 0.8067], ["O", 0.1964, 0.5066, 0.6916], ["O", 0.6573, 0.3563, 0.6452], ["Ta", 0.9898, 0.3377, 0.9359], ["O", 0.1977, 0.3648, 0.8737], ["Ta", 0.5189, 0.3321, 0.6706], ["O", 0.7085, 0.5142, 0.9123], ["Ta", 0.7957, 0.4072, 0.8294], ["O", 0.3783, 0.1818, 0.6464], ["Ta", 0.4977, 0.8411, 0.6701], ["O", 0.866, 0.6647, 0.9625], ["O", 0.4462, 0.6053, 0.8639], ["O", 0.3113, 0.8149, 0.6868], ["O", 0.9147, 0.5876, 0.8473], ["O", 0.383, 0.3778, 0.6954], ["O", 0.1799, 0.809, 0.9616], ["O", 0.6882, 0.3812, 0.9598], ["O", 0.8534, 0.1664, 0.7834], ["O", 0.9926, 0.6164, 0.6937], ["O", 0.6447, 0.8065, 0.9644], ["O", 0.5117, 0.478, 0.7609], ["O", 0.2501, 0.8817, 0.9065], ["O", 0.6095, 0.7315, 0.912], ["O", 0.0438, 0.7597, 0.7956], ["O", 0.0337, 0.5099, 0.6436], ["O", 0.4571, 0.4143, 0.897], ["O", 0.4521, 0.9671, 0.6449], ["Ta", 0.5338, 0.3779, 0.9308], ["O", 0.8378, 0.6761, 0.6466], ["O", 0.1526, 0.3162, 0.9608], ["Ta", 0.4678, 0.2069, 0.7872], ["O", 0.1818, 0.6101, 0.8556], ["O", 0.5915, 0.9816, 0.6979], ["O", 0.6702, 0.4837, 0.6948], ["O", 0.1536, 0.8526, 0.8471], ["O", 0.1741, 0.3421, 0.6476], ["Ta", 0.3483, 0.4991, 0.6726], ["Ta", 0.5792, 0.5255, 0.8651], ["O", 0.4769, 0.469, 0.6457], ["O", 0.9689, 0.1713, 0.8439], ["O", 0.6646, 0.9772, 0.9101], ["Ta", 0.8036, 0.0654, 0.8189], ["O", 0.4253, 0.0755, 0.8634], ["O", 0.8973, 0.2077, 0.6993], ["O", 0.2859, 0.4576, 0.7862], ["O", 0.9225, 0.9809, 0.8877], ["O", 0.1073, 0.1602, 0.6992], ["O", 0.6515, 0.3382, 0.8002], ["Ta", 0.8912, 0.1811, 0.7419], ["O", 0.321, 0.1936, 0.9594], ["Ta", 0.2798, 0.9758, 0.6627], ["O", 0.1591, 0.9857, 0.6353], ["O", 0.3702, 0.7385, 0.9061], ["O", 0.8536, 0.3519, 0.9147], ["O", 0.4806, 0.6726, 0.6888]]}, "structure_after_r2scan": {"lattice_angstrom": [[9.567, 5.524, 0.0], [-9.567, 5.524, 0.0], [0.0, 0.0, 46.296]], "sites_fractional": [["Ga", 0.001, 0.4992, 0.6045], ["Ga", 0.1588, 0.8335, 0.6056], ["Ga", 0.0052, 0.0002, 0.6112], ["Ga", 0.1659, 0.3351, 0.6057], ["Ga", 0.3299, 0.6667, 0.6046], ["Ga", 0.3256, 0.1601, 0.6061], ["Ga", 0.4964, 0.495, 0.6052], ["Ga", 0.6651, 0.8371, 0.6059], ["Ga", 0.4941, 0.9962, 0.6048], ["Ga", 0.6638, 0.3318, 0.6054], ["Ga", 0.8302, 0.6647, 0.6062], ["Ga", 0.8338, 0.1669, 0.6042], ["N", 0.1653, 0.6677, 0.5911], ["N", 0.331, 0.9981, 0.591], ["N", 0.1636, 0.168, 0.593], ["N", 0.3325, 0.5, 0.5922], ["N", 0.4969, 0.8318, 0.5913], ["N", 0.4962, 0.3299, 0.5917], ["N", 0.6628, 0.6656, 0.5937], ["N", 0.8348, 0.999, 0.5929], ["N", 0.6632, 0.1645, 0.5927], ["N", 0.8319, 0.4987, 0.5927], ["N", 0.9909, 0.8305, 0.5923], ["N", 0.0018, 0.3346, 0.5908], ["Ga", 0.1668, 0.6674, 0.5496], ["Ga", 0.333, 0.9998, 0.5496], ["Ga", 0.1655, 0.1661, 0.5507], ["Ga", 0.3328, 0.4997, 0.5498], ["Ga", 0.4997, 0.8333, 0.5496], ["Ga", 0.499, 0.3323, 0.5499], ["Ga", 0.6665, 0.6669, 0.5505], ["Ga", 0.8346, 0.9996, 0.5507], ["Ga", 0.666, 0.1662, 0.55], ["Ga", 0.8335, 0.5003, 0.5501], ["Ga", 0.9988, 0.8339, 0.5504], ["Ga", 0.0009, 0.3338, 0.5493], ["N", 0.0, 0.5, 0.5361], ["N", 0.1667, 0.8333, 0.5361], ["N", 0.0, 0.0, 0.5361], ["N", 0.1667, 0.3333, 0.5361], ["N", 0.3333, 0.6667, 0.5361], ["N", 0.3333, 0.1667, 0.5361], ["N", 0.5, 0.5, 0.5361], ["N", 0.6667, 0.8333, 0.5361], ["N", 0.5, 0.0, 0.5361], ["N", 0.6667, 0.3333, 0.5361], ["N", 0.8333, 0.6667, 0.5361], ["N", 0.8333, 0.1667, 0.5361], ["Ga", 0.0, 0.5, 0.4938], ["Ga", 0.1667, 0.8333, 0.4938], ["Ga", 0.0, 0.0, 0.4938], ["Ga", 0.1667, 0.3333, 0.4938], ["Ga", 0.3333, 0.6667, 0.4938], ["Ga", 0.3333, 0.1667, 0.4938], ["Ga", 0.5, 0.5, 0.4938], ["Ga", 0.6667, 0.8333, 0.4938], ["Ga", 0.5, 0.0, 0.4938], ["Ga", 0.6667, 0.3333, 0.4938], ["Ga", 0.8333, 0.6667, 0.4938], ["Ga", 0.8333, 0.1667, 0.4938], ["N", 0.1667, 0.6667, 0.48], ["N", 0.3333, 1.0, 0.48], ["N", 0.1667, 0.1667, 0.48], ["N", 0.3333, 0.5, 0.48], ["N", 0.5, 0.8333, 0.48], ["N", 0.5, 0.3333, 0.48], ["N", 0.6667, 0.6667, 0.48], ["N", 0.8333, 1.0, 0.48], ["N", 0.6667, 0.1667, 0.48], ["N", 0.8333, 0.5, 0.48], ["N", 0.0, 0.8333, 0.48], ["N", 1.0, 0.3333, 0.48], ["Ga", 0.1667, 0.6667, 0.4377], ["Ga", 0.3333, 1.0, 0.4377], ["Ga", 0.1667, 0.1667, 0.4377], ["Ga", 0.3333, 0.5, 0.4377], ["Ga", 0.5, 0.8333, 0.4377], ["Ga", 0.5, 0.3333, 0.4377], ["Ga", 0.6667, 0.6667, 0.4377], ["Ga", 0.8333, 1.0, 0.4377], ["Ga", 0.6667, 0.1667, 0.4377], ["Ga", 0.8333, 0.5, 0.4377], ["Ga", 0.0, 0.8333, 0.4377], ["Ga", 1.0, 0.3333, 0.4377], ["N", 0.0, 0.5, 0.4239], ["N", 0.1667, 0.8333, 0.4239], ["N", 0.0, 0.0, 0.4239], ["N", 0.1667, 0.3333, 0.4239], ["N", 0.3333, 0.6667, 0.4239], ["N", 0.3333, 0.1667, 0.4239], ["N", 0.5, 0.5, 0.4239], ["N", 0.6667, 0.8333, 0.4239], ["N", 0.5, 0.0, 0.4239], ["N", 0.6667, 0.3333, 0.4239], ["N", 0.8333, 0.6667, 0.4239], ["N", 0.8333, 0.1667, 0.4239], ["Ga", 0.0, 0.5, 0.3816], ["Ga", 0.1667, 0.8333, 0.3816], ["Ga", 0.0, 0.0, 0.3816], ["Ga", 0.1667, 0.3333, 0.3816], ["Ga", 0.3333, 0.6667, 0.3816], ["Ga", 0.3333, 0.1667, 0.3816], ["Ga", 0.5, 0.5, 0.3816], ["Ga", 0.6667, 0.8333, 0.3816], ["Ga", 0.5, 0.0, 0.3816], ["Ga", 0.6667, 0.3333, 0.3816], ["Ga", 0.8333, 0.6667, 0.3816], ["Ga", 0.8333, 0.1667, 0.3816], ["N", 0.1667, 0.6667, 0.3678], ["N", 0.3333, 1.0, 0.3678], ["N", 0.1667, 0.1667, 0.3678], ["N", 0.3333, 0.5, 0.3678], ["N", 0.5, 0.8333, 0.3678], ["N", 0.5, 0.3333, 0.3678], ["N", 0.6667, 0.6667, 0.3678], ["N", 0.8333, 1.0, 0.3678], ["N", 0.6667, 0.1667, 0.3678], ["N", 0.8333, 0.5, 0.3678], ["N", 0.0, 0.8333, 0.3678], ["N", 1.0, 0.3333, 0.3678], ["H", 0.3333, 1.0, 0.3458], ["H", 0.1667, 0.1667, 0.3458], ["H", 0.3333, 0.5, 0.3458], ["H", 0.5, 0.8333, 0.3458], ["H", 0.6667, 0.6667, 0.3458], ["H", 0.6667, 0.1667, 0.3458], ["H", 0.8333, 0.5, 0.3458], ["H", 0.0, 0.8333, 0.3458], ["H", 1.0, 0.3333, 0.3458], ["Ga", 0.0017, 0.5007, 0.0023], ["Ga", 0.169, 0.8327, 0.0003], ["Ga", 0.0012, 0.9994, 0.0017], ["Ga", 0.1691, 0.3359, 0.0013], ["Ga", 0.3362, 0.6716, 0.9988], ["Ga", 0.3366, 0.1707, 0.9999], ["Ga", 0.5021, 0.5005, 0.9989], ["Ga", 0.6661, 0.8317, 0.0029], ["Ga", 0.5042, 0.9983, 0.997], ["Ga", 0.6703, 0.3381, 0.9992], ["Ga", 0.8365, 0.6682, 0.0013], ["Ga", 0.8361, 0.1688, 0.0003], ["N", 0.1692, 0.6666, 0.0144], ["N", 0.3379, 0.003, 0.012], ["N", 0.1692, 0.1682, 0.0144], ["N", 0.3365, 0.504, 0.0129], ["N", 0.4995, 0.8346, 0.0149], ["N", 0.5026, 0.3338, 0.0138], ["N", 0.6686, 0.6643, 0.0144], ["N", 0.8354, 0.0016, 0.014], ["N", 0.6676, 0.1684, 0.0123], ["N", 0.8354, 0.5006, 0.0148], ["N", 0.0039, 0.8351, 0.0143], ["N", 0.0029, 0.3347, 0.0149], ["Ga", 0.1676, 0.6667, 0.0562], ["Ga", 0.3349, 0.0008, 0.055], ["Ga", 0.1675, 0.1672, 0.0563], ["Ga", 0.3343, 0.5014, 0.0554], ["Ga", 0.4989, 0.8337, 0.0562], ["Ga", 0.5006, 0.3335, 0.0557], ["Ga", 0.6665, 0.6655, 0.0562], ["Ga", 0.8337, 0.0007, 0.0563], ["Ga", 0.666, 0.1666, 0.0551], ["Ga", 0.8331, 0.4996, 0.0564], ["Ga", 0.0007, 0.8333, 0.0563], ["Ga", 0.0004, 0.3335, 0.0565], ["N", 0.0, 0.5, 0.0699], ["N", 0.1667, 0.8333, 0.0699], ["N", 0.0, 0.0, 0.0699], ["N", 0.1667, 0.3333, 0.0699], ["N", 0.3333, 0.6667, 0.0699], ["N", 0.3333, 0.1667, 0.0699], ["N", 0.5, 0.5, 0.0699], ["N", 0.6667, 0.8333, 0.0699], ["N", 0.5, 0.0, 0.0699], ["N", 0.6667, 0.3333, 0.0699], ["N", 0.8333, 0.6667, 0.0699], ["N", 0.8333, 0.1667, 0.0699], ["Ga", 0.0, 0.5, 0.1122], ["Ga", 0.1667, 0.8333, 0.1122], ["Ga", 0.0, 0.0, 0.1122], ["Ga", 0.1667, 0.3333, 0.1122], ["Ga", 0.3333, 0.6667, 0.1122], ["Ga", 0.3333, 0.1667, 0.1122], ["Ga", 0.5, 0.5, 0.1122], ["Ga", 0.6667, 0.8333, 0.1122], ["Ga", 0.5, 0.0, 0.1122], ["Ga", 0.6667, 0.3333, 0.1122], ["Ga", 0.8333, 0.6667, 0.1122], ["Ga", 0.8333, 0.1667, 0.1122], ["N", 0.1667, 0.6667, 0.126], ["N", 0.3333, 1.0, 0.126], ["N", 0.1667, 0.1667, 0.126], ["N", 0.3333, 0.5, 0.126], ["N", 0.5, 0.8333, 0.126], ["N", 0.5, 0.3333, 0.126], ["N", 0.6667, 0.6667, 0.126], ["N", 0.8333, 1.0, 0.126], ["N", 0.6667, 0.1667, 0.126], ["N", 0.8333, 0.5, 0.126], ["N", 0.0, 0.8333, 0.126], ["N", 1.0, 0.3333, 0.126], ["Ga", 0.1667, 0.6667, 0.1683], ["Ga", 0.3333, 1.0, 0.1683], ["Ga", 0.1667, 0.1667, 0.1683], ["Ga", 0.3333, 0.5, 0.1683], ["Ga", 0.5, 0.8333, 0.1683], ["Ga", 0.5, 0.3333, 0.1683], ["Ga", 0.6667, 0.6667, 0.1683], ["Ga", 0.8333, 1.0, 0.1683], ["Ga", 0.6667, 0.1667, 0.1683], ["Ga", 0.8333, 0.5, 0.1683], ["Ga", 0.0, 0.8333, 0.1683], ["Ga", 1.0, 0.3333, 0.1683], ["N", 0.0, 0.5, 0.1821], ["N", 0.1667, 0.8333, 0.1821], ["N", 0.0, 0.0, 0.1821], ["N", 0.1667, 0.3333, 0.1821], ["N", 0.3333, 0.6667, 0.1821], ["N", 0.3333, 0.1667, 0.1821], ["N", 0.5, 0.5, 0.1821], ["N", 0.6667, 0.8333, 0.1821], ["N", 0.5, 0.0, 0.1821], ["N", 0.6667, 0.3333, 0.1821], ["N", 0.8333, 0.6667, 0.1821], ["N", 0.8333, 0.1667, 0.1821], ["Ga", 0.0, 0.5, 0.2244], ["Ga", 0.1667, 0.8333, 0.2244], ["Ga", 0.0, 0.0, 0.2244], ["Ga", 0.1667, 0.3333, 0.2244], ["Ga", 0.3333, 0.6667, 0.2244], ["Ga", 0.3333, 0.1667, 0.2244], ["Ga", 0.5, 0.5, 0.2244], ["Ga", 0.6667, 0.8333, 0.2244], ["Ga", 0.5, 0.0, 0.2244], ["Ga", 0.6667, 0.3333, 0.2244], ["Ga", 0.8333, 0.6667, 0.2244], ["Ga", 0.8333, 0.1667, 0.2244], ["N", 0.1667, 0.6667, 0.2382], ["N", 0.3333, 1.0, 0.2382], ["N", 0.1667, 0.1667, 0.2382], ["N", 0.3333, 0.5, 0.2382], ["N", 0.5, 0.8333, 0.2382], ["N", 0.5, 0.3333, 0.2382], ["N", 0.6667, 0.6667, 0.2382], ["N", 0.8333, 1.0, 0.2382], ["N", 0.6667, 0.1667, 0.2382], ["N", 0.8333, 0.5, 0.2382], ["N", 0.0, 0.8333, 0.2382], ["N", 1.0, 0.3333, 0.2382], ["H", 0.3333, 1.0, 0.2603], ["H", 0.1667, 0.1667, 0.2603], ["H", 0.3333, 0.5, 0.2603], ["H", 0.5, 0.8333, 0.2603], ["H", 0.6667, 0.6667, 0.2603], ["H", 0.6667, 0.1667, 0.2603], ["H", 0.8333, 0.5, 0.2603], ["H", 0.0, 0.8333, 0.2603], ["H", 1.0, 0.3333, 0.2603], ["Ta", 0.0809, 0.1745, 0.8738], ["O", 0.6323, 0.8564, 0.6444], ["O", 0.6086, 0.9783, 0.8066], ["O", 0.8644, 0.2138, 0.6423], ["O", 0.5088, 0.2095, 0.9178], ["Ta", 0.536, 0.087, 0.7238], ["Ta", 0.4542, 0.5476, 0.7906], ["O", 0.1759, 0.1048, 0.8508], ["O", 0.3041, 0.2163, 0.7925], ["O", 0.7719, 0.2465, 0.8422], ["O", 0.2799, 0.7554, 0.8066], ["O", 0.5095, 0.4985, 0.8256], ["Ta", 0.2019, 0.7219, 0.9301], ["O", 0.8676, 0.2009, 0.9616], ["O", 0.9618, 0.0358, 0.6494], ["O", 0.8772, 0.7951, 0.7062], ["Ta", 0.4433, 0.8715, 0.7876], ["O", 0.4163, 0.0445, 0.7962], ["O", 0.695, 0.9701, 0.8555], ["O", 0.7243, 0.7127, 0.8638], ["O", 0.4588, 0.1914, 0.7454], ["O", 0.8764, 0.9622, 0.8099], ["O", 0.4677, 0.15, 0.6905], ["O", 0.521, 0.9732, 0.9582], ["O", 0.1291, 0.0353, 0.7513], ["Ta", 0.991, 0.2005, 0.6662], ["O", 0.064, 0.3161, 0.7452], ["O", 0.4955, 0.4743, 0.9602], ["O", 0.9951, 0.4913, 0.9616], ["O", 0.1951, 0.1113, 0.904], ["O", 0.333, 0.6526, 0.6456], ["Ta", 0.2476, 0.9944, 0.8754], ["Ta", 0.7293, 0.8713, 0.8843], ["Ta", 0.1466, 0.6313, 0.6718], ["O", 0.4431, 0.9301, 0.7479], ["Ta", 0.1542, 0.1594, 0.9417], ["O", 0.8824, 0.0123, 0.7363], ["Ta", 0.5339, 0.8279, 0.9375], ["O", 0.4959, 0.7316, 0.7796], ["O", 0.024, 0.0097, 0.9614], ["Pr", 0.2641, 0.3001, 0.7454], ["O", 0.1661, 0.9526, 0.6948], ["Pr", 0.0985, 0.9841, 0.8051], ["O", 0.0155, 0.6462, 0.9153], ["O", 0.7111, 0.2005, 0.7374], ["Pr", 0.6398, 0.1568, 0.8873], ["O", 0.6506, 0.4117, 0.8563], ["O", 0.343, 0.6941, 0.9586], ["Ta", 0.2745, 0.5675, 0.8806], ["Ta", 0.8381, 0.6373, 0.6853], ["Ta", 0.0291, 0.9858, 0.7178], ["O", 0.1545, 0.5132, 0.9174], ["Ta", 0.8529, 0.5329, 0.9368], ["O", 0.1692, 0.7821, 0.645], ["Ta", 0.079, 0.6686, 0.8234], ["O", 0.0372, 0.2157, 0.9144], ["O", 0.9648, 0.4848, 0.8066], ["O", 0.1943, 0.5045, 0.6916], ["O", 0.6521, 0.3524, 0.645], ["Ta", 0.988, 0.3379, 0.936], ["O", 0.2019, 0.3702, 0.8735], ["Ta", 0.5158, 0.331, 0.6707], ["O", 0.7079, 0.5136, 0.9123], ["Ta", 0.7925, 0.4135, 0.8288], ["O", 0.3733, 0.1816, 0.6463], ["Ta", 0.4984, 0.8426, 0.6703], ["O", 0.8641, 0.6646, 0.9624], ["O", 0.446, 0.6161, 0.8642], ["O", 0.3108, 0.8133, 0.6867], ["O", 0.9127, 0.5931, 0.8472], ["O", 0.3806, 0.3774, 0.6958], ["O", 0.1771, 0.8089, 0.9616], ["O", 0.6872, 0.3788, 0.9596], ["O", 0.8484, 0.1701, 0.7833], ["O", 0.9919, 0.6157, 0.694], ["O", 0.646, 0.81, 0.9646], ["O", 0.4981, 0.4564, 0.7629], ["O", 0.2448, 0.8818, 0.9062], ["O", 0.6119, 0.7359, 0.9123], ["O", 0.0403, 0.7624, 0.7952], ["O", 0.0341, 0.5095, 0.6436], ["O", 0.4562, 0.4196, 0.8973], ["O", 0.4501, 0.9646, 0.6446], ["Ta", 0.5322, 0.3769, 0.9307], ["O", 0.8367, 0.6721, 0.6469], ["O", 0.1526, 0.3182, 0.9609], ["Ta", 0.4712, 0.2235, 0.7853], ["O", 0.179, 0.6133, 0.8555], ["O", 0.5915, 0.9847, 0.6974], ["O", 0.6678, 0.4787, 0.6949], ["O", 0.1505, 0.8584, 0.8469], ["O", 0.1737, 0.342, 0.6476], ["Ta", 0.3478, 0.5008, 0.6731], ["Ta", 0.5729, 0.5296, 0.8651], ["O", 0.4745, 0.467, 0.646], ["O", 0.9674, 0.1814, 0.8454], ["O", 0.66, 0.9784, 0.9101], ["Ta", 0.8051, 0.0734, 0.8195], ["O", 0.4248, 0.0753, 0.8633], ["O", 0.8946, 0.2062, 0.6989], ["O", 0.2711, 0.4479, 0.785], ["O", 0.9213, 0.9829, 0.8873], ["O", 0.1037, 0.1577, 0.6999], ["O", 0.6553, 0.3551, 0.7986], ["Ta", 0.8854, 0.1825, 0.7419], ["O", 0.3236, 0.1966, 0.9592], ["Ta", 0.2787, 0.9764, 0.6631], ["O", 0.1608, 0.9834, 0.6344], ["O", 0.3689, 0.7417, 0.9063], ["O", 0.8514, 0.3492, 0.9143], ["O", 0.4802, 0.6738, 0.6892]]}, "definitions": "The barrier for holes is the channel's valence edge less the insulator's, and that for electrons is the insulator's conduction edge less the channel's. By our own rule, the glass's valence edge passes over one filled level for every 20 anions, which in oxides usually puts it 0.2 to 0.7 eV under the highest, and with nitrogen can put it further. Its conduction edge passes over up to as many empty levels that are spread over fewer than ten atoms.", "run_times": ["r²SCAN and HSE06 on the channel's crystal in our DFT code (4 atoms): 11 s on 16 vCPUs (Intel Xeon).", "melt, quench and vibrations of the glass with PET-MAD, 6 runs (102 atoms): 1,433 to 1,548 s each on 4 vCPUs (AMD EPYC).", "r²SCAN relaxation of the glass in our DFT code, 6 runs (102 atoms): 159 to 474 s each on 16 vCPUs (AMD EPYC, Intel Xeon).", "levels of the glass in our DFT code, once with HSE06 and twice with dielectric-dependent PBE0, 6 runs (102 atoms): 271 to 498 s each on 16 vCPUs (AMD EPYC).", "melt and quench of the insulator on the channel with PET-MAD, 10 runs (279 atoms): 609 to 1,985 s each on 16 vCPUs (AMD EPYC, Intel Xeon).", "r²SCAN relaxation of the stack in our DFT code, 10 runs (369 atoms): 540 to 1,091 s each on 16 vCPUs (AMD EPYC, Intel Xeon)."]}